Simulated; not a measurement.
{"formula": "Ag6Al", "space_group": "I4/mmm", "property": "orbital make-up of the electronic states", "method": {"name": "r²SCAN, with Löwdin's projections of the states", "program": "our DFT code", "known_error": "In our tests on 61 crystals, our DFT code and VASP agreed within 0.05 eV on a centre and 1 point on a share nine times in ten, but another choice of orbitals often changes a share by 10 to 60% of itself, and typically moves a centre by 0.1 eV, or by 0.3 for an early metal's d and 0.7 for a metal's p."}, "notes": ["Our DFT code projects the states on free atoms' orbitals, made orthogonal by Löwdin's method, and our own script averages over energy, so counts and shares are approximate.", "A shell's centre is the mean energy of the middle 80% of its filled states, over all its element's atoms, and its marks are the means around their 10% and 90% points. Its count includes its share of the bonds, so a formally empty shell has one too.", "Energies are from the Fermi level, and states are counted down to −12 eV, or −17 for Al 3p. A shell may have gaps between its marks, so its centre is a mean and needn't be a level. Weight in a distant band can pull a mark far out, and the centre too.", "Densities of states are of both spins, and are converged to about 5%, except beside narrow peaks and in dips. Those at the Fermi level are averaged over about 0.1 eV, so beside a steep edge they take in its tail."], "caution": "Some of these results are doubtful; see the notes after them.", "values": {"filled_shells": {"Ag 4d": {"electrons_per_atom": 9.9, "centre_eV": -4.99, "lower_mark_eV": -6.4, "upper_mark_eV": -3.5}, "Al 3p": {"electrons_per_atom": 2.6, "centre_eV": -4.03, "lower_mark_eV": -7.9, "upper_mark_eV": -0.7}}, "states_at_the_fermi_level_per_eV_per_atom": 0.27, "mean_states_per_eV_per_atom_in_ranges_from_the_fermi_level": {"−1.5 to 0 eV": 0.26, "−0.3 to 0 eV": 0.26, "0 to 0.3 eV": 0.26, "0 to 1.5 eV": 0.25}, "shares_at_the_fermi_level_percent": {"Al 3p": 19, "Ag 4d": 14, "the rest": 67}, "states_at_the_fermi_level_per_eV_per_atom_of_its_element": {"Ag 4d": 0.044, "Al 3p": 0.35}}, "structure": {"cell": {"a": 2.929, "c": 27.681}, "sites": [["Ag", "4e", 0, 0, 0.1406], ["Ag", "4e", 0, 0, 0.2866], ["Ag", "4e", 0, 0, 0.4343], ["Al", "2a", 0, 0, 0]], "relaxed_in": "r²SCAN", "starting_structure": "a calculated one from the Alexandria database"}, "ground_state": {"method": "r²SCAN", "program": "our DFT code", "energy_above_hull_meV_per_atom": 32, "magnetic_order": "none"}, "notes_on_the_results": {"notes": ["Within 1.5 eV of the Fermi level the density of states, per eV and atom and averaged over about 0.1 eV, is highest (0.28) at −0.80 eV. Within 1.5 eV of the Fermi level it is lowest (0.22) at +1.15 eV.", "The rest of the states lies in shells that aren't named, such as most elements' outer s, or in no orbital, as between the atoms. At the Fermi level it is so large that the named shells are a poor description. Most metals' empty p shells aren't projected on, so their neighbours' counts and shares take in part of that weight."]}, "run_times": {"this_property": ["Our DFT code, r²SCAN single point with density of states (7 atoms, 12×12×12 k-mesh, 22×22×22 k-mesh for the density of states): 37 s on 16 vCPUs (AMD EPYC)."]}}